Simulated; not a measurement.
{"property": "capture of carriers at a defect's level", "host": "β-Si₃N₄", "formula": "Si3N4", "space_group": "P6_3/m", "defect": "B on a site of Si next to a vacancy of N", "symbol": "B_Si–v_N", "level": "(+2/+1)", "lies_on": "site 1 of N's 2 kinds (3 Si at a mean 1.73 Å in the crystal)", "series": ["Capture at the levels of B_Si–v_N in β-Si₃N₄", "Capture at the (+2/+1) level of B_Si in β-Si₃N₄, alone and with a neighbouring defect", "Capture at the (+2/+1) level of v_N in β-Si₃N₄, alone and with a neighbouring defect"], "method": "Every value is calculated by DFT, and not measured, in our plane-wave PAW DFT code. Each is under its method's name: the screened hybrid HSE06; DD-r²SCAN, which is r²SCAN with a share of 1/ε∞ = 0.248 of unscreened exact exchange; the middle-range hybrid HISS; or plain r²SCAN, whose gap is too narrow. The cell has 168 sites, on r²SCAN's lattice, with one mean-value k-point and smooth cutoffs centred on 480 eV (HSE06 and HISS) and 510 eV (DD-r²SCAN and r²SCAN). Each charge's start came from a search of many sites, shapes and spins in r²SCAN and HSE06, on an earlier build. HSE06 relaxed those starts. To find two states that a downhill path joins, one charge's structure is then given the other charge and relaxed. Each method relaxed both states at those spins, and followed each along the line through the minima, with closed shells kept unpolarised. Lower electronic states were searched for at both minima's structures, and not at the other points. The points take a looser SCF tolerance than the default, which moved a test's energy by under 0.2 meV. Where the carrier leaves its orbital on the defect, the difference of the two curves is extended as a straight line. Levels have Kumagai and Oba's correction (Phys. Rev. B 89, 195205), and count from that method's own band edges. The ions beyond the cell are added, as a second vibration that a point charge displaces, to the relaxation energies, Huang–Rhys factors, light, barriers and cross-sections. Cross-sections follow Alkauskas, Yan and Van de Walle (Phys. Rev. B 90, 075202), on each method's anharmonic curves. All take HSE06's electron–phonon coupling with the bands within 26 meV of the edge, uncorrected for the cell's charge, and a point charge's Sommerfeld factor at HSE06's harmonic mean mass. That analysis is by our own code. There is no spin–orbit coupling, dispersion term, vibrational entropy or narrowing of the gap by vibrations.", "lab_check": {"result": "This kind missed most of the marks that were set before it was compared with measurements. Only its levels passed. The figures are HSE06's, mostly for Si, Ge and GaN, and no gate oxide or silicon nitride was checked.", "levels": "Passed in HSE06 and DD-r²SCAN, and missed in the other two. 55 of 57 were found, and missed by 0.13 eV on average (10% of the gap), and by up to 0.67. DD-r²SCAN's missed by 0.13, HISS's by 0.18 and r²SCAN's by 0.28. Differences within a host missed by 0.14 eV, which is 90% of their mean size, though those over 0.2 eV had the right sign in 93% of pairs. The only three in oxides (Ga₂O₃ and ZnO) were all about 0.4 eV too shallow (34 to 71% of their depth). HSE06's gaps of GaN and AlN are 8% too narrow, and the other hybrids' 5 to 16% too wide. Oxides' gaps may be further off.", "relaxation_energies": "Missed. 20 were too large by 0.17 eV on average (53% of the measured mean), as an offset and not a factor, and the other hybrids' were larger still. In GaN about 0.07 eV of that comes from how the measured ones are defined. Changes within a host were good to 28%, and those over 0.1 eV had the right sign in 96% of pairs. Ten phonon energies were 37% too low, largely as they leave out the ions beyond the cell.", "light": "Missed. All 16 energies were too low, by 0.45 eV on average (17%; DD-r²SCAN's missed by 12% and HISS's by 11%) and by up to 1.3 in ZnO, though changes over 0.2 eV within a host all had the right sign. Ten widths in GaN were within 11% on average, but their order was unreliable.", "cross_sections": "Missed badly. 30 of 44 got a value. The 16 that release under three times their relaxation energy were off by a median factor of 10, and by up to 10⁵. The other 14 were off by a median factor of about 6,000, and by up to 10¹⁰ or more, nearly all too low, as were all 7 at attractive centres.", "barriers": "Missed. The cross-sections' own had a value for only 11, which missed by 0.02 eV on average, or as much as their size. Of the 16 classical barriers on the curves, 8 were under 0.1 eV, and the rest were 0.12 to 2.3 eV. So a high barrier or a small cross-section here doesn't show that the real capture is slow."}, "known_error": "A random sample, of 69 levels of 25 defects, was repeated in HSE06 in a cell about twice as large, at one k-point. In gaps over 2 eV the levels moved by 0.3% of the gap on average, the relaxation energies by 1.5% of their mean and the barriers by 5% of theirs. In narrower gaps those were 1.3%, 7% and 27%, the last mostly in a few cases. Cross-sections typically moved under twofold, but at worst by over 10⁵ (in Ge). By the later, fuller set of those repeats, about one in nine distances between the minima, and one in seven Huang–Rhys factors, moved by 10% or more. Searching 26 crossings in all coordinates changed their barriers by about 20% of their mean, and lowered 5 by over 0.1 eV. In a small cell, VASP's HSE06 repeated 172 sums of the two relaxation energies to 0.3% of their mean in the wider gaps, and to 0.5% in the narrower. In one more it ended in another electronic state, and was 55% higher. A barrier that rests on an extended curve is rough. Searching 61 defects again, with three times the random moves, found a lower state at 7 of their 183 stable charges (4%).", "definitions": "Q is the mass-weighted distance along the straight line from the higher charge's minimum (x = 0) to the lower's (x = 1). A charge's relaxation energy is its energy at the other's structure above its own minimum. Its phonon energy is from the cell's curvature along Q about that minimum, and its Huang–Rhys factor counts the phonons in its relaxation. A barrier on the curves is the least classical energy at which the two states meet, with the carrier at its band's edge. Tunnelling or a crossing off the line can make a real activation energy far lower, and a repulsive centre's field adds to it. Marcus's is (released − λ)²/4λ, for the mean relaxation energy λ, where the two are within twofold. A capture is inverted if it releases more than the final charge's relaxation energy. Light's energies are vertical ones, between the level and that band's edge. They're given where they lie in the gap and both charges keep the carrier on the defect, and don't show that it glows. A width is at half height, for a Gaussian. It takes one vibration along the line for all those in the cell, and so is narrower than they would give wherever soft and stiff ones both take part. A cross-section is for direct capture by many phonons alone, into one final structure, and is the coefficient over √(3kT/m), with the density-of-states mass. It leaves out capture through excited or hydrogen-like states, other vibrations, Auger capture and light, so a real one can be far larger. The carrier is taken to be in its band, though many oxides trap holes by themselves. A host's atom between the sites, with an empty site beside it, has sometimes just swung aside by about 1 Å, with its bonds whole. A small v is a vacancy.", "notes_with_values_in_HSE06_unless_they_name_another_method": ["Some of these results are doubtful; see the notes after them."], "band_gap_eV": {"HSE06": 5.77, "DD-r²SCAN": 6.95, "HISS": 6.62, "r²SCAN": 4.99}, "level_above_valence_band_eV": {"HSE06": 1.59, "DD-r²SCAN": 2.09, "HISS": 2.16, "r²SCAN": 0.82}, "distance_between_the_minima_u½Å": {"HSE06": 4.18, "DD-r²SCAN": 3.94, "HISS": 3.94, "r²SCAN": 4.09}, "longest_move_of_an_atom_Å": {"HSE06": 0.53, "DD-r²SCAN": 0.5, "HISS": 0.5, "r²SCAN": 0.52}, "part_of_each_relaxation_energy_from_ions_beyond_the_cell_eV": 0.21, "states": [{"charge": 2, "net_spin_μB": 0, "structure_in_HSE06": "One B lies 0.65 Å from a 4-fold site of Si, with 3 N at 1.47 to 1.49 Å. A 3-fold site of N is empty, 2.37 Å from the B.", "relaxation_energy_eV": {"HSE06": 1.93, "DD-r²SCAN": 1.98, "HISS": 2.08, "r²SCAN": 1.68}, "phonon_energy_meV": {"HSE06": 28, "DD-r²SCAN": 30, "HISS": 30, "r²SCAN": 28}, "Huang_Rhys_factor": {"HSE06": 63.0, "DD-r²SCAN": 61.0, "HISS": 64.0, "r²SCAN": 55.0}}, {"charge": 1, "net_spin_μB": 1, "structure_in_HSE06": "One B lies 0.64 Å from a 4-fold site of Si, with 3 N at 1.47 to 1.50 Å. A 3-fold site of N is empty, 2.37 Å from the B.", "relaxation_energy_eV": {"HSE06": 2.27, "DD-r²SCAN": 2.26, "HISS": 2.25, "r²SCAN": 2.22}, "phonon_energy_meV": {"HSE06": 37, "DD-r²SCAN": 38, "HISS": 38, "r²SCAN": 36}, "Huang_Rhys_factor": {"HSE06": 58.0, "DD-r²SCAN": 55.0, "HISS": 55.0, "r²SCAN": 57.0}}], "electron_capture": {"reaction": "B_Si–v_N(+2) + e⁻ → B_Si–v_N(+1)", "centre": "attractive", "energy_released_eV": {"HSE06": 4.18, "DD-r²SCAN": 4.86, "HISS": 4.47, "r²SCAN": 4.17}, "barrier_rests_on_an_extended_curve_in": "HSE06, DD-r²SCAN, HISS and r²SCAN", "barrier_on_the_curves_eV": {"HSE06": "0.4 to 0.6, by where the extension begins"}, "Marcus's_barrier_eV": {"HSE06": 0.52, "DD-r²SCAN": 0.89, "HISS": 0.61, "r²SCAN": 0.63}, "emitted_light_eV": {"HSE06": 1.92, "DD-r²SCAN": 2.6, "HISS": 2.21, "r²SCAN": 1.95}, "its_width_at_0_K_eV": {"HSE06": 0.59, "DD-r²SCAN": 0.65, "HISS": 0.64, "r²SCAN": 0.62}, "absorbed_light_that_frees_the_carrier_eV": {"DD-r²SCAN": 6.84, "HISS": 6.55}, "doubts_on_the_cross_section": "An attractive centre often captures much faster through its hydrogen-like states.", "direct_multiphonon_cross_section_at_300_K_cm²": {"DD-r²SCAN": 3e-23, "HISS": 2.7e-21, "r²SCAN": 6e-20}, "its_range_among_the_hybrids_in_decades": 2.0, "in_HSE06": {"coupling_eV_per_u½Å": 0.0065, "coupling_taken_at": "B_Si–v_N(+1)", "Sommerfeld_factor_at_300_K": 29.0}}, "hole_capture": {"reaction": "B_Si–v_N(+1) + h⁺ → B_Si–v_N(+2)", "centre": "repulsive", "energy_released_eV": {"HSE06": 1.59, "DD-r²SCAN": 2.09, "HISS": 2.16, "r²SCAN": 0.82}, "barrier_on_the_curves_eV": {"HSE06": 0.02, "DD-r²SCAN": 0.0, "HISS": 0.0}, "Marcus's_barrier_eV": {"HSE06": 0.03, "DD-r²SCAN": 0.0, "HISS": 0.0, "r²SCAN": 0.16}, "emitted_light_eV": {"DD-r²SCAN": 0.11, "HISS": 0.08}, "absorbed_light_that_frees_the_carrier_eV": {"HSE06": 3.85, "DD-r²SCAN": 4.35, "HISS": 4.41, "r²SCAN": 3.04}, "direct_multiphonon_cross_section_at_300_K_cm²": {"HSE06": 1.3e-20, "DD-r²SCAN": 2.3e-20, "HISS": 2.2e-20, "r²SCAN": 7e-23}, "its_range_among_the_hybrids_in_decades": 0.2, "in_HSE06": {"coupling_eV_per_u½Å": 0.0021, "coupling_taken_at": "B_Si–v_N(+2)", "Sommerfeld_factor_at_300_K": 0.00019, "coefficient_at_300_K_cm³_per_s": 1.5e-13, "cross_section_cm²": {"150 K": 9.2e-22, "450 K": 4.2e-20}, "its_activation_energy_near_300_K_eV": 0.08}}, "agreement_between_methods": {"the_level_lies": {"in the gap's lower half": "HSE06, DD-r²SCAN, HISS and r²SCAN"}, "the_lower_barrier_on_the_curves_is": {"the hole's": "DD-r²SCAN, HISS and r²SCAN"}, "the_electron's_capture_is": {"inverted": "HSE06, DD-r²SCAN, HISS and r²SCAN"}, "the_hole's_capture_is": {"not inverted": "HSE06 and r²SCAN", "inverted": "DD-r²SCAN and HISS"}, "range_of_λ_among_the_hybrids_as_percent_of_its_mean": 3}, "atoms_in_HSE06": {"orbital_that_takes_the_carrier": "By Löwdin's projections at x = 0.4 and one k-point, which can make like atoms differ, it has 31% on Si1 (mostly p), 29% on Si2 (mostly p) and 6% on N4 (mostly p), and 4% on the half of the atoms that is furthest from the defect.", "bonds_and_near_distances_that_change_most_Å_from_+2_to_+1": ["Si1–Si2 4.187 → 3.233", "B1–Si2 4.191 → 3.753", "Si1–B1 4.105 → 3.671", "N5–Si2 1.649 → 1.697", "Si1–N9 1.657 → 1.699", "Si1–N7 1.657 → 1.699", "N8–Si2 1.660 → 1.698", "N6–Si2 1.660 → 1.698", "Si1–N4 1.656 → 1.693"], "shortest_distances_between_a_vacancy's_neighbours_Å": ["Si–Si 4.19 → 3.23 (3.00 in the perfect crystal)", "Si–B 4.11 → 3.67 (3.00 in the perfect crystal)", "B–Si 4.19 → 3.75 (3.00 in the perfect crystal)"], "columns": "atom | place at x = 0, in Å from the defect's middle | move to x = 1, in Å | moments at x = 0 and 1, in μB | Bader charges likewise", "nearest_atoms": ["B1 | -0.09 -1.18 0.00 | 0.00 0.01 0.00 | 0.00 0.01 | 2.28 2.27", "N1 | 1.37 -1.27 0.00 | 0.00 0.00 0.00 | 0.00 0.01 | -2.34 -2.34", "N2 | -0.82 -1.15 -1.30 | 0.00 0.00 -0.01 | 0.00 0.00 | -2.34 -2.34", "N3 | -0.82 -1.15 1.30 | 0.00 0.00 0.00 | 0.00 0.00 | -2.34 -2.34", "Si1 | 2.30 2.15 0.00 | -0.49 -0.19 0.00 | 0.00 0.28 | 3.09 2.71", "Si2 | -1.86 2.62 0.00 | 0.46 -0.27 0.00 | 0.00 0.28 | 3.09 2.73", "N4 | 1.54 3.62 -0.01 | -0.03 0.01 0.00 | 0.00 0.08 | -2.37 -2.38", "N5 | -2.75 1.24 0.00 | 0.10 -0.03 0.00 | 0.00 0.04 | -2.37 -2.37", "N6 | -1.38 3.23 -1.47 | 0.06 -0.02 0.01 | 0.00 0.04 | -2.38 -2.38", "N7 | 2.60 1.45 1.47 | -0.08 -0.03 -0.03 | 0.00 0.03 | -2.38 -2.38", "N8 | -1.38 3.23 1.47 | 0.06 -0.02 -0.01 | 0.00 0.04 | -2.39 -2.38", "N9 | 2.60 1.45 -1.48 | -0.08 -0.03 0.03 | 0.00 0.03 | -2.38 -2.38"]}, "curves_in_HSE06": {"columns": "x | Q in u½Å | the cell's energy in eV above its own minimum, of B_Si–v_N(+2) | of B_Si–v_N(+1). Brackets mark a point that the curve leaves out, as one charge's electrons are changing their state there or before it, and a dash one that wasn't obtained.", "points": ["-1.18 | -4.91 | 2.622 | –", "-0.89 | -3.72 | 1.425 | –", "-0.60 | -2.51 | 0.618 | –", "-0.29 | -1.22 | 0.141 | (2.145)", "0.00 | 0.00 | 0.000 | 2.059", "0.20 | 0.84 | 0.065 | 1.442", "0.40 | 1.67 | 0.264 | 0.871", "0.60 | 2.51 | 0.605 | 0.412", "0.80 | 3.34 | 1.096 | 0.109", "1.00 | 4.18 | 1.726 | 0.000", "1.23 | 5.14 | (2.535) | 0.156", "1.45 | 6.06 | (3.109) | 0.599", "1.69 | 7.07 | – | 1.098", "2.25 | 9.41 | – | 4.122"]}, "host_crystal": {"primitive_cell_Å": ["0.0000 0.0000 -2.9061", "3.8027 -6.5865 0.0000", "-7.6055 0.0000 0.0000"], "supercell_matrix": [[0, 2, 1], [0, 1, -1], [-4, -1, 0]], "nearest_image_Å": 13.2, "means_over_directions_in_r²SCAN": {"optical_permittivity": 4.02, "static_permittivity": 7.75, "mean_longitudinal_optical_phonon_meV": 130}, "masses_of_one_band_and_valley_in_HSE06": {"electron": {"density_of_states": 0.71, "harmonic_mean": 0.47}, "hole": {"density_of_states": 1.0, "harmonic_mean": 0.96}}}, "notes_on_the_results": {"notes_with_values_in_HSE06_unless_they_name_another_method": ["B_Si–v_N(+1) is never the lowest charge (a negative U), by at least 0.42 eV: +2 and 0 are equal at 1.17 eV from the valence band's edge.", "In r²SCAN the curves leave out one or more points at or between the minima, from where the energy or slope breaks from their trend, so barriers beyond that are less sure."]}, "run_times": ["HSE06 relaxation and search for lower electronic states in our DFT code, 3 runs (167 atoms): 17 to 30 s each on one H100.", "HSE06 in our DFT code: both charges' relaxations, the points of both curves, and the searches for lower electronic states (167 atoms): 116 s on one H100.", "HSE06 relaxation of the perfect supercell, and band edges in the primitive cell, in our DFT code (168 atoms): 27 s on one H200.", "HSE06 electron–phonon couplings with the band edges in our DFT code (167 atoms): 94 s on one H100.", "DD-r²SCAN in our DFT code: both charges' relaxations, the points of both curves, and the searches for lower electronic states (167 atoms): 144 s on one H100.", "DD-r²SCAN relaxation of the perfect supercell, and band edges in the primitive cell, in our DFT code (168 atoms): 17 s on one H200.", "HISS in our DFT code: both charges' relaxations, the points of both curves, and the searches for lower electronic states (167 atoms): 200 s on one H100.", "HISS relaxation of the perfect supercell, and band edges in the primitive cell, in our DFT code (168 atoms): 37 s on one H200.", "r²SCAN in our DFT code: both charges' relaxations, the points of both curves, and the searches for lower electronic states (167 atoms): 525 s on 32 vCPUs (AMD EPYC 9755).", "r²SCAN relaxation of the perfect supercell, and band edges in the primitive cell, in our DFT code (168 atoms): 12 s on 32 vCPUs (AMD EPYC)."]}